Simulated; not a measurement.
{"formula": "MgFe22B6", "space_group": "Fm-3m", "property": "relaxed structure and formation energy", "method": {"name": "r²SCAN", "program": "dft", "known_error": "On magnetic metals in our tests, it missed measured formation enthalpies by 0.08 eV per atom and volumes by 2% on average. Its competing phases and elements may have used any of our builds. Put on one zero, their energies agreed within 0.13 meV per atom in nine of ten, but about one magnetic run in fifty ended in another state."}, "notes": ["A learned potential took the relaxation's first steps, and DFT finished it. No distortion of lower symmetry was looked for, except any that an order of spins or orbitals brings, so the crystal may be unstable against one.", "The hull is built from a list of measured and predicted phases of these elements, in the same method. Most of those were relaxed by a learned potential and then loosely by DFT, which in a few left the potential's cell as it was.", "In our tests the cohesive energies of 22 transition metals missed by 0.4 eV per atom on average, and a compound carries its elements' errors in proportion.", "The states at the Fermi level are averaged over about 0.1 eV.", "A label such as Fe1 counts that element's sites, in the structure's order.", "The formation energy is relative to hcp Mg, ferromagnetic bcc Fe and α-rhombohedral B.", "Our list of phases has no other structure of this formula, so none was compared.", "r²SCAN puts the magnetic metals Cr, Fe and Co too low in energy beside many of their compounds, so one that has been made can seem unstable, most of all where that element is among its competing phases. In our tests, the formation energies of CoSb, Co₂P, Zr₂Co, HfCo₂, FeGe, FeSi and Cr₃Si lay about 0.1 to 0.2 eV per atom above measured ones, but those of Pt's alloys with Cr or Fe (CrPt₃, FePt, FePt₃ and Fe₃Pt) lay about as far below.", "r²SCAN can give a metal moments that are too large, or that the real one lacks, and can choose the wrong order."], "values": {"formation_energy_eV_per_atom": -0.101, "energy_above_hull_meV_per_atom": 50, "cohesive_energy_eV_per_atom": 4.98, "band_gap_eV": 0.0, "states_at_fermi_level_per_eV_per_atom": 0.61, "unenhanced_sommerfeld_coefficient_mJ_per_K2_per_mol_of_atoms": 1.43, "density_g_per_cm3": 7.11, "volume_Å3_per_atom": 10.61, "magnetic_order": "ferromagnetic", "kind_of_order_is_decided_in_this_method": true, "net_moment_μB_per_formula_unit": 55.09, "dimensions_of_bonding": 3, "is_polar": false, "nearest_neighbours_Å": {"Fe–B": 2.13, "Fe–Fe": 2.34, "Mg–Fe": 2.62}, "neighbours": {"Mg": "12 Fe at 2.62 Å", "Fe1": "16 Fe (4 at 2.49 and 12 at 2.92 Å)", "Fe2": "3 B at 2.13 Å and 10 Fe (3 at 2.48, 1 at 2.49 and 6 at 2.65 Å)", "Fe3": "2 B at 2.14 Å, 11 Fe (1 at 2.34 and 10 at 2.62 to 2.92 Å) and 1 Mg at 2.62 Å", "B": "8 Fe (4 at 2.13 and 4 at 2.14 Å) [BFe₈ square antiprism]"}, "lowest_mixture_of_other_formulas": [{"formula": "Fe2B", "space_group": "I4/mcm", "share_of_atoms": 0.621, "formation_energy_eV_per_atom": -0.243, "structure_is_from": "the Materials Project"}, {"formula": "Fe", "share_of_atoms": 0.345}, {"formula": "Mg", "share_of_atoms": 0.035}], "energy_above_that_mixture_meV_per_atom": 50}, "structure": {"cell": {"a": 10.716}, "sites": [["Mg", "4a", 0, 0, 0], ["Fe", "8c", 0.25, 0.25, 0.25], ["Fe", "32f", 0.3841, 0.3841, 0.3841], ["Fe", "48h", 0, 0.1729, 0.1729], ["B", "24e", 0.2725, 0, 0]], "relaxed_in": "r²SCAN", "before_relaxation": {"source": "a calculated one from the Alexandria database", "space_group": "Fm-3m", "cell": {"a": 10.604}, "sites": [["Mg", "4a", 0, 0, 0], ["Fe", "8c", 0.25, 0.25, 0.25], ["Fe", "32f", 0.3813, 0.3813, 0.3813], ["Fe", "48h", 0, 0.1731, 0.1731], ["B", "24e", 0.275, 0, 0]]}}, "run_times": {"relaxation_and_ground_state": ["The learned potential PET-OMat, first guess at the structure, which DFT may not use (29 atoms): 8 s on 4 vCPUs (Intel Xeon).", "r²SCAN single point, 2 runs (29 atoms): 15 s (5×5×5 k-mesh, light settings) and 29 s (3×3×3 k-mesh, spin-polarised) on 4 vCPUs (Intel Xeon).", "r²SCAN single point, 13 runs (spin-polarised): from 8 s to 1.8 min (both of those: 29 atoms, 5×5×5 k-mesh, light settings) on 16 vCPUs (Intel Xeon), summing to 9.2 min.", "r²SCAN relaxation, 3 runs (29 atoms, 5×5×5 k-mesh, spin-polarised): from 29 s (6 steps) to 58 s (7 steps) on 16 vCPUs (Intel Xeon), summing to 2.0 min.", "r²SCAN single point (29 atoms, 5×5×5 k-mesh, spin-polarised, light settings): 4.5 min on 16 vCPUs (Intel Xeon).", "r²SCAN single point with band energies (29 atoms, 7×7×7 k-mesh, bands at 47 k-points, spin-polarised): 62 s on 16 vCPUs (Intel Xeon).", "Together these used 4.5 vCPU-hours."]}}